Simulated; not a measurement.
{"formula": "FeCl2·2H2O", "space_group": "C2/m", "property": "relaxed structure and formation energy", "method": {"name": "r²SCAN+U+rVV10 (U = 2.5 eV on Fe)", "program": "dft", "known_error": "On molecular and organic crystals with hydrogen in our tests, none with a Hubbard U, it put 14 formation energies 0.1 eV per atom below their measured enthalpies, and made volumes 5% too small, on average. Its competing phases and elements may have used one too. Put on one zero, their energies agreed within 0.13 meV per atom in nine of ten, but about one magnetic run in fifty ended in another state."}, "notes": ["The hull is built from a list of measured and predicted phases of these elements, in the same method. Most of those were relaxed by a learned potential and then loosely by DFT, which in a few left the potential's cell as it was.", "The energies of the metals with a U, and of O₂, F₂ and Cl₂, each have a shift that is fitted to measured formation enthalpies.", "The formation energy leaves out zero-point energy, which matters with so much hydrogen.", "The formation energy is relative to Fe's fitted energy, O₂'s fitted energy, H₂ molecules and Cl₂'s fitted energy.", "Our list of phases has no other structure of this formula, so none was compared.", "Its gap is called direct or indirect in the zone of the magnetic cell, which is twice as large as the crystal's primitive cell and folds its bands.", "In our tests on oxides, the gap in r²SCAN with a U missed measured ones by 0.5 eV on average, and was about as often too wide as too narrow.", "r²SCAN+U+rVV10 can choose the wrong magnetic order, or give one to a crystal that really has none."], "caution": "Some of these results are doubtful; see the notes after them.", "values": {"formation_energy_eV_per_atom": -1.16, "energy_above_hull_meV_per_atom": 0, "band_gap_eV": 3.37, "gap_is_direct": false, "least_direct_gap_eV": 3.38, "density_g_per_cm3": 2.48, "volume_Å3_per_atom": 12.1, "magnetic_order": "antiferromagnetic", "kind_of_order_is_decided_in_this_method": true, "net_moment_μB_per_formula_unit": 0.0, "dimensions_of_bonding": 1, "is_polar": false, "nearest_neighbours_Å": {"O–H": 0.98, "Fe–O": 2.05, "H–Cl": 2.18}, "neighbours": {"Fe": "2 O at 2.05 Å (180° apart) and 4 Cl (2 at 2.48 and 2 at 2.55 Å) [FeO₂Cl₄ octahedron]", "O": "2 H at 0.98 Å (108° apart) and 1 Fe at 2.05 Å", "H": "1 O at 0.98 Å, facing 1 Cl at 2.18 Å (O–H···Cl 169°)", "Cl": "2 H at 2.18 Å (bonded to other atoms) and 2 Fe at 2.48 and 2.55 Å (Fe–Cl–Fe 92°)"}, "shortest_distances_of_other_pairs_Å": {"Fe–Fe": 3.63}, "lowest_mixture_of_other_formulas": [{"formula": "FeCl2·4H2O", "space_group": "P2_1/c", "share_of_atoms": 0.833, "formation_energy_eV_per_atom": -1.133, "structure_is_from": "the Materials Project"}, {"formula": "FeCl2", "space_group": "C2/m", "share_of_atoms": 0.167, "formation_energy_eV_per_atom": -1.217, "structure_is_from": "the Materials Project"}], "energy_above_that_mixture_meV_per_atom": -12}, "measured": ["Measured at an unlisted temperature: a = 7.355 Å, b = 8.548 Å, c = 3.637 Å and β = 98.18° (Morosin and Graeber, The Journal of Chemical Physics, 1965; COD 9012466). The relaxed volume is 3.8% smaller. In the measured cell, the relaxed fractional coordinates put every atom but H within 0.05 Å of its measured place, and every H within 0.29 Å. A measured place of H is often rough, above all where it was found with X-rays, which hardly see H and put it too near the atom that it is bonded to.", "The measured Néel temperature is 23 K (quoted by Lowe et al., AIP Conference Proceedings, 1972).", "Measured: density 2.358 g/cm³.", "Measured: formation enthalpy -953.1 kJ/mol for FeCl2(H2O)2 (298 K).", "Measured: formation enthalpy -955 kJ/mol for FeCl2(H2O)2 (298 K).", "Measured: saturation moment per atom 0.4722 μB (in a saturating field, 4 K, static-field magnetization).", "Measured: volume 12.06 Å³/atom (diffraction).", "Measured: volume 12.57 Å³/atom (diffraction)."], "structure": {"cell": {"a": 7.184, "b": 8.418, "c": 3.634, "beta": 97.61}, "sites": [["Fe", "2a", 0, 0, 0], ["O", "4g", 0, 0.2437, 0], ["H", "8j", 0.0841, 0.3121, 0.1629], ["Cl", "4i", 0.2442, 0, 0.5521]], "relaxed_in": "r²SCAN+U+rVV10 (U = 2.5 eV on Fe)", "before_relaxation": {"source": "a measured one from the Crystallography Open Database", "space_group": "C2/m", "cell": {"a": 7.355, "b": 8.548, "c": 3.637, "beta": 98.18}, "sites": [["Fe", "2a", 0, 0, 0], ["O", "4g", 0, 0.2427, 0], ["H", "8j", 0.0964, 0.326, 0.099], ["Cl", "4i", 0.2387, 0, 0.5584]]}}, "notes_on_the_results": {"notes": ["DFT reaches this structure both by itself and after a learned potential has taken the relaxation's first steps. No distortion of lower symmetry was looked for, except any that an order of spins or orbitals brings, so the crystal may be unstable against one.", "Through its 2 O and 4 Cl, Fe shares edges with 2 Fe.", "The strongest bonds, judged by their lengths, form chains, and the shortest contact between those is H–Cl at 2.18 Å. Between atoms other than H it is O–Cl at 3.14 Å.", "Occupations of the d shells' natural orbitals, out of 1 for each spin, with U = 2.5 eV on Fe: Fe, majority 1.00 × 4, 0.99 and minority 0.99, 0.12, 0.08, 0.03, 0.02.", "The electrons with a U may settle in several states, and this is the lowest that a search found in this cell."]}, "run_times": {"relaxation_and_ground_state": ["r²SCAN+U+rVV10 single point, 3 runs (9 atoms, spin-polarised): from 23 s (81 k-points) to 28 s (96 k-points) on 4 vCPUs (AMD EPYC), summing to 74 s.", "r²SCAN+U+rVV10 search for the lowest filling of the orbitals, 3 runs (spin-polarised, light settings): from 14 s (18 atoms, 12 k-points) to 24 s (9 atoms, 30 k-points) on 4 vCPUs (AMD EPYC), summing to 59 s.", "r²SCAN+U+rVV10 single point, 10 runs: from 5 s (9 atoms, 54 k-points, light settings) to 10 s (18 atoms, 36 k-points, spin-polarised, light settings) on 4 vCPUs (AMD EPYC), summing to 84 s.", "r²SCAN+U+rVV10 single point, 4 runs (spin-polarised, light settings): from 7 s to 8 s (both of those: 18 atoms, 32 k-points) on 16 vCPUs (AMD EPYC), summing to 29 s.", "r²SCAN+U+rVV10 relaxation, 5 runs (spin-polarised): from 7 s (9 atoms, 96 k-points, 2 steps) to 20 s (9 atoms, 81 k-points, 12 steps) on 16 vCPUs (AMD EPYC), summing to 62 s.", "r²SCAN+U+rVV10 single point with band energies, 2 runs (18 atoms, 180 k-points, spin-polarised): 12 s (bands at 28 k-points) and 17 s (bands at 100 k-points) on 16 vCPUs (AMD EPYC).", "Together these used 46 vCPU-minutes."]}}